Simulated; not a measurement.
{"formula": "MgIrSn", "space_group": "F-43m", "property": "Bader charges", "method": {"name": "r²SCAN, with Bader's analysis of the density", "program": "our DFT code", "known_error": "In our tests on over 100 crystals, our DFT code's and VASP's mean charges of an element differed by 0.01 e in the median, and by about 0.3 e at most, in perchlorates, where our DFT code's match a calculation with all the electrons."}, "notes": ["A Bader charge is not an oxidation state: in a salt it's usually smaller, and in an alloy it also counts how the atoms share the space.", "Our own script averages the atoms' charges, and gives any maximum of the density on a bond between two like atoms of a non-metal or metalloid to those atoms.", "Electrons between the atoms, as in an electride, count as an atom's unless the density has a maximum there.", "The values leave out spin–orbit coupling."], "values": {"mean_charges_e": {"Mg": 1.58, "Ir": -2.02, "Sn": 0.44}, "mean_basin_volumes_Å3": {"Mg": 6.1, "Ir": 31.5, "Sn": 23.0}}, "structure": {"cell": {"a": 6.236}, "sites": [["Mg", "4a", 0, 0, 0], ["Ir", "4c", 0.25, 0.25, 0.25], ["Sn", "4b", 0.5, 0.5, 0.5]], "relaxed_in": "r²SCAN", "starting_structure": "a calculated one from the Open Quantum Materials Database"}, "ground_state": {"method": "r²SCAN", "program": "our DFT code", "energy_above_hull_meV_per_atom": 11, "magnetic_order": "none"}, "run_times": {"this_property": ["Our DFT code, r²SCAN single point with Bader charges (3 atoms, 15×15×15 k-mesh): 8 s on 4 vCPUs (AMD EPYC)."]}}